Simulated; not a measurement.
{"formula": "EuLuCuS3", "space_group": "Cmcm", "property": "magnetic ground state among collinear orders", "method": {"name": "r²SCAN", "program": "dft", "known_error": "On compounds whose moments are Eu's in our tests, it told rightly whether a magnet has a net moment or is an antiferromagnet in 40 of 65, gave a net moment to 25 of the 51 antiferromagnets, and gave moments to all 6 that have no magnetic order. Its competing phases and elements may have used any of our builds. Put on one zero, their energies agreed within 0.13 meV per atom in nine of ten, but about one magnetic run in fifty ended in another state."}, "notes": ["The moments are spins alone, and a site's is that within a sphere whose radius is about 0.4 of its atom's shortest bond.", "r²SCAN can make the volume of a compound of divalent Eu 5% too small.", "r²SCAN puts europium's filled 4f states too high, so the real gap may be much wider than r²SCAN's."], "caution": "Some of these results are doubtful; see the notes after them.", "values": {"magnetic_order": "ferromagnetic", "kind_of_order_is_decided_in_this_method": false, "net_moment_μB_per_formula_unit": 7.0, "magnetisation_T": 0.66, "site_moments_μB": {"Eu": 6.84}, "list_of_orders": [{"order": "parallel spins", "energy_meV_per_magnetic_atom": 0}, {"order": "spins opposed in none of the Eu–Eu pairs at 3.86 Å, half at 5.35 Å and none at 6.68 Å", "energy_meV_per_magnetic_atom": 0.1}, {"order": "spins opposed in none of the Eu–Eu pairs at 3.86 Å, all at 5.35 Å and none at 6.68 Å", "energy_meV_per_magnetic_atom": 0.4}, {"order": "spins opposed in none of the Eu–Eu pairs at 3.86 Å, none at 5.35 Å and all at 6.68 Å", "energy_meV_per_magnetic_atom": 0.7}, {"order": "spins opposed in all of the Eu–Eu pairs at 3.86 Å, half at 5.35 Å and half at 6.68 Å", "energy_meV_per_magnetic_atom": 7.9}]}, "structure": {"cell": {"a": 3.863, "b": 12.779, "c": 9.981}, "sites": [["Eu", "4c", 0, 0.2504, 0.25], ["Lu", "4a", 0, 0, 0], ["Cu", "4c", 0, 0.5269, 0.25], ["S", "4c", 0, 0.9225, 0.25], ["S", "8f", 0, 0.3631, 0.5664]], "relaxed_in": "r²SCAN", "starting_structure": "a calculated one from the Materials Project"}, "ground_state": {"method": "r²SCAN", "program": "dft", "energy_above_hull_meV_per_atom": 0}, "notes_on_the_results": {"notes": ["By their coarse meshes of k-points, the list's energies can be several meV off.", "The magnetic order is undecided, since the lowest states are too close to rank with confidence. One of them has opposed spins and no net moment, and the values are for another.", "This is the lowest state found from eight collinear starts. The list's distances and energies, per Eu, are from rougher runs with fewer k-points, on the structure relaxed from parallel spins. With the full k-points, and relaxed only where that promised a gain, the best other state of short period (spins opposed in none of the pairs at 3.86 Å, all at 5.35 Å and none at 6.68 Å) lies 0.4 meV per Eu higher. An order that turns over less often, as with two layers up and two down, or unevenly, as with one spin in four, lies closer to parallel spins, at +0.2 meV per Eu with the full k-points, but isn't counted as the best other state. The list leaves out further states, from +1.0 up."]}}